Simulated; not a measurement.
{"formula": "Pt5Se4", "space_group": "P2_1/c", "property": "relaxed structure and ground state", "method": {"name": "revPBE+D3", "program": "dft", "in_general": "The crystal is relaxed with density functional theory in a plane-wave PAW code, using revPBE+D3, with spin. That is revPBE, a GGA functional, with the D3(BJ) correction for dispersion forces. DFT starts from a learned potential's guess (PET-MAD or PET-OMat) where that lies near the starting structure, and from the starting structure too where the guess goes far. A few collinear magnetic orders are tried wherever a moment survives, and the relaxation keeps the starting symmetry unless such an order lowers it. All this is at 0 K, for perfectly ordered crystals, without zero-point energy, spin–orbit coupling or a Hubbard U."}, "values": {"volume_Å3_per_atom": 18.23, "density_g_per_cm3": 13.07, "formation_energy_eV_per_atom": -0.266, "band_gap_eV": 0.0, "magnetic_order": "none"}, "structure": {"cell": {"a": 6.588, "b": 4.589, "c": 11.074, "beta": 101.42}, "sites": [["Pt", "2a", 0, 0, 0], ["Pt", "4e", 0.2229, 0.1631, 0.6749], ["Pt", "4e", 0.3318, 0.6671, 0.002], ["Se", "4e", 0.0895, 0.1355, 0.3602], ["Se", "4e", 0.4846, 0.5382, 0.3547]], "relaxed_in": "revPBE+D3", "starting_structure": "a measured one from the Crystallography Open Database", "before_relaxation": {"space_group": "P2_1/c", "cell": {"a": 6.577, "b": 4.61, "c": 11.122, "beta": 101.59}, "sites": [["Pt", "2a", 0, 0, 0], ["Pt", "4e", 0.223, 0.163, 0.674], ["Pt", "4e", 0.331, 0.67, 0.003], ["Se", "4e", 0.089, 0.132, 0.364], ["Se", "4e", 0.491, 0.532, 0.359]]}}, "measured": ["Measured at an unlisted temperature: a = 6.577 Å, b = 4.610 Å, c = 11.122 Å and β = 101.59° (Matković and Schubert, Journal of the Less Common Metals, 1977; COD 9012387). The relaxed volume is 0.7% smaller. In the measured cell, the relaxed fractional coordinates put every atom within 0.07 Å of its measured place."], "notes_on_the_results": {"notes": ["Relaxed Pt₅Se₄: space group P2_1/c, 18 atoms in the primitive cell, 18.23 Å³ per atom, 13.07 g/cm³", "Neighbours: Pt1 has 2 Se at 2.43 Å and 4 Pt (2 at 2.66 and 2 at 2.68 Å). Pt2 has 4 Se (2 at 2.44, 1 at 2.54 and 1 at 2.56 Å) and 2 Pt at 2.65 and 2.68 Å [PtSe₄, with angles of 78 to 163°; 1 more Se at 3.42 Å]. Pt3 has 3 Se (1 at 2.44, 1 at 2.47 and 1 at 2.48 Å) and 3 Pt (1 at 2.65, 1 at 2.66 and 1 at 2.70 Å). Se1 has 4 Pt (1 at 2.43, 2 at 2.44 and 1 at 2.56 Å). Se2 has 4 Pt at 2.44 to 2.54 Å.", "Formation energy: −0.266 eV per atom, from fcc Pt (space group Fm-3m) and trigonal Se (space group P3_121).", "Magnetism: no moments. No lower state came from starting with parallel spins.", "Band gap (revPBE+D3): none, so it is a metal. The density of states at the Fermi level, averaged over about 0.1 eV, is 0.31 per eV per atom."]}, "run_times": {"this_calculation": ["revPBE+D3 single point, 2 runs (18 atoms): 13 s (120 k-points, light settings) and 19 s (32 k-points, spin-polarised) on 4 vCPUs (AMD EPYC).", "revPBE+D3 single point, 3 runs (18 atoms): from 9 s to 32 s (both of those: 120 k-points, spin-polarised, light settings) on 16 vCPUs, summing to 57 s.", "revPBE+D3 relaxation, 2 runs (18 atoms, 5 steps): 24 s (120 k-points) and 25 s (288 k-points) on 16 vCPUs (AMD EPYC).", "revPBE+D3 single point with band energies (18 atoms, 144 k-points, bands at 213 k-points): 18 s on 16 vCPUs (AMD EPYC).", "s-dftd3, D3 dispersion energies at several volumes (18 atoms): 1 s on 4 vCPUs (AMD EPYC).", "Together these used 35 vCPU-minutes."]}}